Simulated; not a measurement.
{"what": "The least recoil energy that knocks Ga off a surface, as in sputtering and in the ion step of plasma atomic layer etching", "surface": "bare In₀.₅Ga₀.₅As(110)", "kick": "It's given to the Ga atom, 50° from the outward normal, towards one azimuth that was drawn at random from those with no atom straight ahead.", "series": "Other records change the material, its ending, the modifier, its coverage, the kicked atoms or the angle.", "method": "Born–Oppenheimer molecular dynamics in plane-wave PAW DFT, with r²SCAN in VASP, a cutoff of 400 eV and no dipole correction. It has a shifted 2×2 mesh, Gaussian smearing of 0.08 eV, whose free energy it follows, and the PAW files As, Ga_d and In_d.", "search": "The kicked atoms are given one common velocity, and the rest start still, at 0 K. Velocity Verlet moves them on VASP's forces, with no thermostat and a time step that keeps each move under about 0.1 Å. As bonds stretch, the electrons are solved again from spin-polarised starts, and a lower state is taken. A trial near the threshold then goes back to about where that state became the lower. The energy that it still gains is added to the outward motion of the kicked atoms and their ligands. A trial ends once the leading atom has turned back, or has come clear, with whatever it carries, by 2.5 Å more than the covalent radii's sum and at least 4 Å, or by 0.8 Å less once it's over the whole slab and pulled by under 0.2 eV/Å. One that does neither in 1.6 ps or 700 steps, or that nears the slab's next image, counts as not leaving. One that is clear counts as leaving if it has energy to spare. That is its kinetic energy along the normal, less the binding that remains and the numerical drift of the total energy, of which a hot molecule, or one with atoms that weren't kicked, is charged only its rise's share. The binding comes from the slab and the fragment calculated apart, each neutral and as it stands. Kicks are tried until one that takes it off and one that doesn't lie within 6%. That assumes that a stronger kick never does less, which can fail where the atom runs into others or can take them with it. Where that seemed likely, a weaker kick was tried too.", "limits": "This is one site and one direction, and counts only the first flight. What leaves is taken to be neutral, and the electrons stay in their lowest state that was found. Their total spin is free to change, which a real flight may be too quick for, and would then cost more. There are no vibrations, which would spread the threshold, and no spin–orbit coupling, which would lower it for a heavy open-shell atom. It isn't the ion energy at which sputtering begins, since an ion passes on only part of its energy, and that has to be turned outwards.", "check_against_measurements": "Three thresholds in r²SCAN were checked against electron-beam damage. A threshold's largest part is the energy to free an atom, which was checked by 24 elements' cohesive energies, without zero-point or spin–orbit terms. In r²SCAN those are a mean of 0.36 eV (6%) off, and the differences between elements 0.51 eV (25%), of which 94% have the right sign. The three thresholds meet the marks that were set beforehand, and those differences miss theirs, of 20%. Neither check has a surface of this sort, so it's unchecked.", "slab": "Ga₁₅In₁₅As₃₀, over 146 Å². The slab was cut from the bulk crystal, with 5 atomic layers and a bare, relaxed back. The lowest 2 are held. The alloy is modelled as ordered, with alternate cube planes of In and Ga, so that the two alternate along the face's chains. Its lattice is r²SCAN+rVV10's, from our DFT code. Its free atoms were relaxed in r²SCAN in VASP, to a largest force of 0.04 eV/Å.", "threshold_in_r²SCAN": {"eV": 11.1, "between_eV": [10.89, 11.49], "found": "where the spare energy vanishes, by interpolation", "the_Ga_leaves_just_above_it_as": "Ga", "ratio_to_the_frozen_removal_energy": 1.9, "note": "After a kick of 10.89 eV, Ga comes clear, but too slowly along the normal to get away. It then still has 4.4 eV of sideways motion, and wasn't followed further, so it might bounce off, and a kick under this threshold remove it in the end."}, "the_kicked_atoms": {"about": "In r²SCAN, before the kick. Bonds are judged by distance, up to 1.25 times the covalent radii's sum, but none is counted between a compound's cations, and only one for an H on a non-metal. Bader's charges scatter by about 0.1 e between like atoms.", "kicked_mass_Da": 69.7, "depth_of_the_Ga_under_the_highest_atom_Å": 0.84, "bonds_to_the_rest_Å": {"Ga–As": [2.43, 2.43, 2.44]}, "in_the_way": "Going straight, a kicked Ga would pass 2.72 Å from As 50. They're 4.91 Å apart at rest, and their covalent radii sum to 2.41.", "Bader_charges_e": {"the_kicked_Ga": 0.64, "mean_of_the_atoms_that_hold_it": {"As": -0.67}}, "the_slab's_gap_on_these_k_points_eV": 1.65}, "frozen_removal_energy": {"about": "The energy to take the kicked atoms far away with every atom frozen, theirs and the slab's, as single points on the r²SCAN structure. The slab and the free atoms are each neutral, and each the lowest that a few starting spins led to. The other methods start from r²SCAN's electronic states, and only rVV10 has long-range dispersion. Nothing relaxes, so it's more than a desorption energy.", "eV": {"r²SCAN": 5.85, "r²SCAN+rVV10": 6.04, "PBEsol": 6.08, "RPBE": 4.95, "HSE06": 5.82}, "the_methods": "agree that it costs energy", "spread_eV": 1.12, "spread_%_of_r²SCAN's": 19.2, "moments_in_r²SCAN_μB": {"free Ga": 1, "the slab that is left": 1.0}}, "trials_in_r²SCAN": [{"kick_eV": 10.89, "outcome": "Ga comes clear, but would fall back", "after_fs": 214, "steps_calculated": 105, "highest_rise_Å": 5.09, "kinetic_energy_along_the_normal_eV": 0.62, "binding_that_remains_eV": 0.61, "spare_eV": -0.08, "gained_by_changes_of_spin_state_eV": 0.02, "drift_of_the_total_energy_%_of_the_kick": 0.8}, {"kick_eV": 11.49, "outcome": "Ga leaves", "after_fs": 201, "steps_calculated": 103, "highest_rise_Å": 5.11, "kinetic_energy_along_the_normal_eV": 0.84, "binding_that_remains_eV": 0.63, "spare_eV": 0.11, "gained_by_changes_of_spin_state_eV": 0.02, "drift_of_the_total_energy_%_of_the_kick": 0.9}, {"kick_eV": 12.4, "outcome": "Ga leaves", "after_fs": 190, "steps_calculated": 103, "highest_rise_Å": 5.21, "kinetic_energy_along_the_normal_eV": 1.17, "binding_that_remains_eV": 0.62, "spare_eV": 0.45, "gained_by_changes_of_spin_state_eV": 0.02, "drift_of_the_total_energy_%_of_the_kick": 0.8}, {"kick_eV": 13.21, "outcome": "Ga leaves", "after_fs": 179, "steps_calculated": 102, "highest_rise_Å": 5.24, "kinetic_energy_along_the_normal_eV": 1.48, "binding_that_remains_eV": 0.62, "spare_eV": 0.76, "gained_by_changes_of_spin_state_eV": 0.02, "drift_of_the_total_energy_%_of_the_kick": 0.7}], "the_slowest_flight_that_left": {"about": "In r²SCAN, after the kick of 11.49 eV. The rise, the kinetic energy and the pull are along the normal, for the centre of mass of the kicked atoms with any ligands that hung on them, less any that have broken away. Their moment is that within the PAW spheres, which hold only part of it.", "columns": ["fs", "rise_Å", "kinetic_energy_eV", "the_cell's_potential_energy_eV", "pull_back_eV_per_Å", "moment_μB"], "rows": [[14.27, 0.51, 4.44, 1.05, 1.26, 0.0], [29.9, 1.04, 3.83, 2.37, 1.04, 0.14], [44.45, 1.5, 3.47, 2.82, 0.71, 0.02], [61.23, 2.01, 3.12, 3.17, 0.63, 0.0], [80.24, 2.55, 2.86, 3.37, 0.39, 0.0], [97.58, 3.03, 2.65, 3.46, 0.65, 0.0], [117.13, 3.54, 2.19, 3.76, 1.16, 0.0], [137.31, 4.0, 1.63, 4.34, 1.23, 0.0], [164.89, 4.53, 1.09, 5.13, 0.78, 0.03], [193.82, 5.0, 0.87, 5.56, 0.25, 0.14]], "hardest_pull_eV_per_Å": 1.57, "at_a_rise_of_Å": 0.69, "as_Ga_comes_clear": {"angle_from_the_normal_deg": 67, "kinetic_energy_of_its_sideways_motion_eV": 4.85, "kinetic_energy_of_the_slab_eV": 0.3, "largest_move_of_an_atom_of_the_slab_Å": 0.7}}, "least_energy_of_a_particle_that_could_give_the_kick": {"about": "By the kinematics of one elastic head-on collision, from the r²SCAN threshold. They hold only for one direct hit from behind the atom, as by an electron that has crossed a thin foil, and aren't thresholds for a plasma's ions.", "an_ion_eV": {"He": 54.3, "Ne": 16.0, "Ar": 12.0, "Kr": 11.2, "Xe": 12.3}, "an_electron_keV": 278.0}, "tests_of_the_method": {"The frozen removal energy in r²SCAN on a Γ-centred 3×3 mesh": {"eV": 5.84, "difference_eV": -0.01, "difference_%": -0.2}}, "structure": {"about": "In Å, with atoms counted from 0.", "cell": [[10.16, 0.0, 0.0], [-0.061, 14.347, 0.0], [0.0, 0.0, 23.0]], "symbols": ["As", "As", "As", "In", "In", "In", "Ga", "Ga", "Ga", "As", "As", "As", "As", "As", "As", "In", "In", "In", "Ga", "Ga", "Ga", "As", "As", "As", "As", "As", "As", "In", "In", "In", "Ga", "Ga", "Ga", "As", "As", "As", "As", "As", "As", "In", "In", "In", "Ga", "Ga", "Ga", "As", "As", "As", "As", "As", "As", "In", "In", "In", "Ga", "Ga", "Ga", "As", "As", "As"], "positions": [[9.29, 2.441, 2.0], [2.495, 7.223, 2.001], [5.863, 12.005, 2.002], [0.324, 0.246, 2.726], [3.692, 5.027, 2.726], [7.057, 9.808, 2.729], [7.025, 2.679, 2.833], [0.23, 7.46, 2.834], [3.598, 12.243, 2.835], [6.235, 4.884, 2.186], [9.6, 9.665, 2.185], [2.868, 0.101, 2.187], [9.26, 5.927, 4.338], [2.467, 10.711, 4.339], [5.894, 1.146, 4.337], [0.028, 3.471, 4.278], [3.393, 8.253, 4.278], [6.761, 13.036, 4.279], [6.785, 5.884, 4.382], [-0.008, 10.668, 4.379], [3.418, 1.102, 4.382], [6.013, 8.226, 4.495], [9.381, 13.01, 4.493], [2.648, 3.445, 4.492], [9.305, 9.553, 6.452], [2.503, 14.337, 6.452], [5.932, 4.77, 6.451], [0.051, 7.089, 6.49], [3.41, 11.871, 6.498], [6.849, 2.306, 6.493], [6.819, 9.469, 6.491], [0.017, 14.256, 6.494], [3.444, 4.689, 6.494], [6.042, 11.833, 6.543], [9.476, 2.279, 6.552], [2.679, 7.056, 6.544], [9.275, 13.09, 8.499], [2.54, 3.534, 8.503], [5.911, 8.31, 8.497], [0.023, 10.635, 8.724], [3.441, 1.072, 8.718], [6.807, 5.849, 8.721], [6.809, 13.014, 8.605], [0.075, 3.463, 8.622], [3.443, 8.238, 8.606], [6.069, 1.013, 8.644], [9.434, 5.804, 8.645], [2.649, 10.587, 8.657], [9.468, 2.603, 10.817], [2.673, 7.394, 10.807], [6.052, 12.172, 10.811], [0.3, 0.252, 10.285], [3.669, 5.047, 10.286], [7.033, 9.819, 10.286], [7.123, 2.589, 10.164], [0.329, 7.381, 10.158], [3.701, 12.165, 10.181], [6.142, 4.646, 10.998], [9.509, 9.432, 11.0], [2.715, 14.224, 11.0]], "held_atoms": [0, 1, 2, 3, 4, 5, 6, 7, 8, 9, 10, 11, 12, 13, 14, 15, 16, 17, 18, 19, 20, 21, 22, 23], "kicked_atoms": [54], "direction_of_the_kick": [-0.029, -0.765, 0.643], "moves_of_over_0.2_Å_by_the_end_of_the_trial_at_11.49_eV": {"In 29": [-0.12, -0.16, 0.23], "In 40": [0.28, -0.01, -0.02], "Ga 42": [-0.03, 0.33, -0.06], "As 45": [0.22, 0.32, 0.58], "As 48": [-0.13, -0.15, -0.07], "As 50": [-0.04, -0.18, 0.16], "Ga 54": [-0.72, -7.59, 5.11], "As 57": [-0.11, -0.38, -0.15]}}, "run_times": ["r²SCAN relaxation in VASP (60 atoms): 1,034 s on 32 vCPUs (AMD EPYC).", "single point in VASP (r²SCAN), 8 runs (59 to 60 atoms): 151 to 1,265 s each on 32 vCPUs (AMD EPYC, Intel Xeon).", "single points of a free atom or molecule in VASP, in several spin states (r²SCAN) (1 atoms): 47 s on 16 vCPUs (AMD EPYC).", "a leg of a r²SCAN trajectory in VASP, 23 runs (60 atoms): 2,471 to 8,085 s each on 32 vCPUs (AMD EPYC, Intel Xeon).", "single points in VASP (r²SCAN, r²SCAN+rVV10, PBEsol, RPBE), 2 runs (59 to 60 atoms): 332 to 1,789 s each on 32 vCPUs (AMD EPYC).", "single points of a free atom or molecule in VASP, in several spin states (r²SCAN, r²SCAN+rVV10, PBEsol, RPBE) (1 atoms): 77 s on 16 vCPUs (AMD EPYC).", "r²SCAN single point in VASP, with Bader's charges by critic2 (60 atoms): 187 s on 32 vCPUs (AMD EPYC).", "single points in VASP (r²SCAN, HSE06), 2 runs (59 to 60 atoms): 4,083 to 5,589 s each on 32 vCPUs (AMD EPYC, Intel Xeon).", "single points of a free atom or molecule in VASP, in several spin states (r²SCAN, HSE06) (1 atoms): 73 s on 16 vCPUs (AMD EPYC)."]}